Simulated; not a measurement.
{"formula": "Cu7Mn11O24", "space_group": "C2/m", "property": "band gap", "method": {"name": "HSE06, without phonons or spin–orbit coupling", "program": "dft", "known_error": "In our tests on 44 magnetic insulators of 3d metals, HSE06 missed the measured gap, mostly an edge of absorption, by 0.7 eV on average, and was usually too wide."}, "notes": ["Whether the gap is direct is left open, since the calculated cell is nearly 3 copies of a smaller one, whose bands it folds together.", "HSE06 can hold up moments and open a false gap in a compound that is really a metal, as many with one d electron or a mixed valence are.", "The remaining notes are on the crystal's structure and ground state.", "r²SCAN binds monovalent Cu in oxides too weakly against divalent Cu and the metal, by about 0.1 eV for each Cu atom in our test against measurement. So it makes Cu₂O unstable against CuO and Cu, though the real one is stable.", "r²SCAN+U can choose the wrong magnetic order, or give one to a crystal that really has none."], "caution": "The crystal's structure or ground state is in some doubt; see the notes after the results.", "structure": {"cell": {"a": 10.102, "b": 17.916, "c": 5.996, "beta": 126.38}, "sites": [["Cu", "2a", 0, 0, 0], ["Cu", "4i", 0.3688, 0, 0.606], ["Cu", "8j", 0.1234, 0.1655, 0.3639], ["Mn", "2c", 0, 0, 0.5], ["Mn", "4e", 0.25, 0.25, 0], ["Mn", "4g", 0, 0.3355, 0], ["Mn", "4h", 0, 0.3346, 0.5], ["Mn", "8j", 0.2495, 0.0825, 0.9889], ["O", "4i", 0.2371, 0, 0.753], ["O", "4i", 0.2441, 0, 0.2023], ["O", "8j", 0.013, 0.4097, 0.7774], ["O", "8j", 0.0148, 0.0756, 0.7454], ["O", "8j", 0.0114, 0.2593, 0.7783], ["O", "8j", 0.2373, 0.3352, 0.77], ["O", "8j", 0.236, 0.3394, 0.2248]], "relaxed_in": "r²SCAN+U (U = 1.7 eV on Mn)", "starting_structure": "a calculated one from the Materials Project"}, "values": {"band_gap_eV": 0.38, "gap_type": null, "least_direct_gap_eV": null, "sizes_of_the_largest_moments_within_atomic_spheres_μB": {"Mn": 3.43, "Cu": 0.74, "O": 0.15}}, "ground_state": {"method": "r²SCAN+U", "program": "dft", "energy_above_hull_meV_per_atom": 30, "band_gap_eV": 0.0, "magnetic_order": "ferrimagnetic", "kind_of_order_is_decided_in_this_method": false}, "notes_on_the_results": {"notes": ["The remaining notes are on the crystal's structure and ground state.", "The crystal comes out as a metal with its U, which suits insulators: a U favours moments, and an order of charges or orbitals that would open a gap can be missed."]}, "run_times": {"this_property": ["HSE06 single point with band energies, 6 runs (42 atoms, 36 k-points, spin-polarised): from 3.0 min (bands at 11 k-points) to 13 min (bands at 20 k-points) on 32 vCPUs (Intel Xeon), summing to 51 min.", "PBEsol+U single point, 6 runs (42 atoms, 9 k-points, spin-polarised): 33 to 58 s each on 4 vCPUs (Intel Xeon), summing to 4.4 min.", "PBEsol+U search for the lowest filling of the orbitals (42 atoms, 9 k-points, spin-polarised, light settings): 3.6 min on 16 vCPUs (Intel Xeon).", "Together these used 29 vCPU-hours."]}}